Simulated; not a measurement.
{"formula": "Ta3W2Ir", "space_group": "P4/mmm", "property": "optical response and colour of a metal", "method": {"name": "r²SCAN", "program": "dft", "known_error": "In our tests on 21 metals, its reflectance near 633 nm missed the measured one by 4 percentage points in the median, but by 19 to 28 in copper, TiN and AuAl₂, and in an earlier test by 38 in VN."}, "notes": ["The spectrum is that of independent particles, without local fields or spin–orbit coupling. The free electrons' damping isn't calculated, but taken as 0.1 eV. The transitions between bands are smeared by 0.1 eV, and their lifetimes, which would smooth peaks and dips, are left out.", "A reflectance is a flat surface's at normal incidence, and the colour is that of its mirror reflection in daylight. They and ε are means over polarisations. The film is free-standing and has that mean ε, and the sunlight is AM1.5G. The sphere is far smaller than the wavelength, and a value for a range is a mean over photon energy.", "The lowest plasmon is taken as the first energy at which ε₁ rises through zero with an ε₂ under 2, or under 5 if that zero is sharp."], "values": {"unscreened_plasma_energy_of_free_electrons_eV": 4.92, "least_unscreened_plasma_energy_over_polarisations_eV": 4.45, "polarisation_of_plasmon_and_onset": "across c", "lowest_plasmon_eV": null, "interband_onset_eV": null, "reflectance_percent": {"450 nm": 56, "550 nm": 62, "633 nm": 62, "650 nm": 62}, "permittivity_at_633_nm": {"ε1": -3.0, "ε2": 30}, "interband_ε2": {"0.5 eV": 56, "0.75 eV": 62, "1 eV": 61, "1.25 eV": 45, "1.5 eV": 39, "2 eV": 29, "3 eV": 15, "5 eV": 18}, "plasmonic_quality_−ε1/ε2_at_633_nm": 0.1, "colour_CIELAB": {"L*": 82, "a*": -2, "b*": 6, "C*": 6}, "sunlight_absorbed_by_an_opaque_piece_percent": 36, "daylight_through_a_10_nm_film_percent": 16, "width_of_hyperbolic_range_eV": 0.0, "absorption_of_a_small_sphere_in_water_um2_per_um3": {"400 to 700 nm": 13, "700 to 1350 nm": 3.4}, "mean_interband_ε2_from_800_to_2500_nm": 53}, "structure": {"cell": {"a": 3.231, "c": 9.548}, "sites": [["Ta", "1a", 0, 0, 0], ["Ta", "2g", 0, 0, 0.3331], ["W", "2h", 0.5, 0.5, 0.1704], ["Ir", "1d", 0.5, 0.5, 0.5]], "relaxed_in": "r²SCAN", "starting_structure": "a calculated one from the Alexandria database"}, "ground_state": {"method": "r²SCAN", "program": "dft", "energy_above_hull_meV_per_atom": 82, "magnetic_order": "none"}, "notes_on_the_results": {"notes": ["The free electrons' plasma energy is 4.92 eV (5.1 across c and 4.4 along c). The plasmon is given for light polarised across c, where the crystal conducts best. That polarisation's ε₁ first rises through zero at 3.22 eV, but with an ε₂ of 15 that is too damped to count as a plasmon. That polarisation has no plasmon up to 24 eV.", "Up to 8 eV, the mean ε₂ of the transitions between bands has a local peak of 19 at 4.8 eV. For light polarised across c, the ε₂ of the transitions between bands is already over 1 at 0.3 eV, the lowest energy that is looked at, so no onset is given.", "At 633 nm, depending on the polarisation, it reflects 60% across c and 65% along c, a contrast of 6 points by the unrounded values.", "The absorption of a small sphere of it in water has no strong, clear peak between 0.5 and 5 eV, but rises to 29 μm² per μm³ by 5 eV. The sphere's plasmon needs ε₁ near −3.5 and a small ε₂.", "From 0.62 eV to 1.51 eV, ε₁ is negative for one polarisation and positive for another, and that is the widest of several such stretches. But to count as hyperbolic it has to be larger in size than ε₂ in both, and no such range is 0.05 eV wide. Within that stretch it comes nearest at 1.05 eV, where ε is −17 + 57i across c and 22 + 72i along c."]}, "run_times": {"this_property": ["r²SCAN single point with independent-particle optics (6 atoms, 588 k-points, 147-point k-mesh for the optics, 105 bands, k·p interpolation between the k-points): 52 s on 4 vCPUs (AMD EPYC)."]}}